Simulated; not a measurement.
{"formula": "Mg4NiSn", "space_group": "Immm", "property": "electric field gradients and quadrupole couplings", "method": {"name": "r²SCAN", "program": "our DFT code", "known_error": "In our tests on 74 crystals, 83 quadrupole couplings of various elements lay typically 10% from the measured ones, and within 25% four times in five, though small ones can be far off."}, "notes": ["The gradients are for atoms at rest. Vzz is the tensor's principal value of largest size. A coupling is the size of eQVzz/h, for the isotope's tabulated quadrupole moment Q (Stone, IAEA, INDC(NDS)-0833, 2021). A site's number counts its element's sites in the structure's order.", "Spin–orbit coupling is left out, which can move the gradients at and beside Sn. In our tests it moved some heavy elements' by next to nothing, and Bi's in Bi₂Se₃ by over half.", "The gradient at Ni is less sure than the known error says. In our repeats of gradients over 0.3 × 10²¹ V/m² that passed our other checks, our DFT code's and VASP's sizes differed by over a quarter at 17 of 48 sites of Ni and 12 of 44 of Ir, against 4% of all others."], "caution": "Some of these results are doubtful; see the notes after them.", "structure": {"cell": {"a": 5.058, "b": 7.122, "c": 13.59}, "sites": [["Mg", "4g", 0, 0.2893, 0], ["Mg", "4i", 0, 0, 0.1667], ["Mg", "8l", 0, 0.2607, 0.3714], ["Ni", "4e", 0.2791, 0, 0], ["Sn", "4j", 0.5, 0, 0.3148]], "relaxed_in": "r²SCAN", "starting_structure": "a calculated one from the Alexandria database"}, "values": {"sites": {"Mg1": {"Vzz_1e21_V_per_m2": -1.32, "asymmetry": 0.17, "Vzz_axis": "along b", "isotope": "25Mg", "quadrupole_coupling_size_MHz": 6.34, "highest_NQR_line_MHz": 1.89}, "Mg2": {"Vzz_1e21_V_per_m2": 1.36, "asymmetry": 0.91, "Vzz_axis": "along b", "isotope": "25Mg", "quadrupole_coupling_size_MHz": 6.55, "highest_NQR_line_MHz": 1.76}, "Mg3": {"Vzz_1e21_V_per_m2": -1.3, "asymmetry": 0.51, "Vzz_axis": "at 26° to its shortest bond (to Ni)", "isotope": "25Mg", "quadrupole_coupling_size_MHz": 6.25, "highest_NQR_line_MHz": 1.79}, "Ni": {"Vzz_1e21_V_per_m2": 1.92, "asymmetry": 0.92, "isotope": "61Ni", "quadrupole_coupling_size_MHz": 7.51, "highest_NQR_line_MHz": 4.24}, "Sn": {"Vzz_1e21_V_per_m2": -5.35, "asymmetry": 0.96}}}, "ground_state": {"method": "r²SCAN", "program": "our DFT code", "energy_above_hull_meV_per_atom": 41, "magnetic_order": "none"}, "notes_on_the_results": {"notes": ["At Ni and Sn, a coarser mesh of k-points may change the gradient by up to a quarter, or by 0.04 × 10²¹ V/m² where it is small.", "Where the asymmetry is near 1, Vzz's sign and axis say little."]}, "run_times": {"this_property": ["Our DFT code, r²SCAN single point with electric field gradients, 2 runs (12 atoms): 12 s (432 k-points) and 22 s (960 k-points) on 16 vCPUs (AMD EPYC)."]}}